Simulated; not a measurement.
{"material": "MoTeS on PtTe₂", "family": "stacked monolayers of transition-metal dichalcogenides", "design": {"first": "PtTe2", "second": "MoTeS"}, "what": "The band offsets of one monolayer on another. The barrier for an electron is the second sheet's conduction edge less the first's, and for a hole the first's valence edge less the second's. Where a sheet's two faces are of different elements, the one named last faces the other sheet. A polar sheet's free structure may be given either way up. No sheet's stability was tested. Structures are Cartesian, in Å.", "method": "Each free sheet is relaxed in r²SCAN+rVV10 within its structure type, after a rough relaxation in PBEsol. Its band edges against the vacuum are HSE06's, with r²SCAN's shift by spin–orbit coupling. A slightly strained common cell, relaxed in r²SCAN+rVV10, adds the dipole that joining makes. It stands for a twisted or incommensurate stack, on which the spacing and binding depend. The sheets' mixing of states and screening of each other are left out, as are excitons, and an alloy is one ordered cell. All is in VASP, without spin polarisation.", "check_against_measurements": {"summary": "Five measured barriers for electrons, all between dichalcogenides of Mo, W or Pt, were missed by 0.07 eV on average, and the difference between two that share a sheet by 0.13 eV, against 0.29 for predicting no change. Three are differences of excitons' energies that neglect their binding, so are probably too small (Baranowski 2017, Catanzaro 2023, Zhao 2024), one is converted from a valence offset (Li 2021, with Goryca 2019's gaps), and the only one from tunnelling spectra was missed by 0.26 eV (Zhang 2025). No polar sheet, no sheet of Zr, Hf or Pd, and no gap or binding energy was checked.", "properties": {"barrier for electrons": {"bar": "missed, with only five measured junctions and four independent changes, where it asks for six of each (their error in a change was 0.13 eV, against 0.29 for predicting none)", "least_change_taken_as_resolved": "0.3 eV"}}, "failed": {"barrier for holes": "an error in a change of 1.12 eV, against a bar of 0.35 and 1.07 for predicting no change, mostly through three doubtful measurements among nine"}}, "caution": "Some of these results are doubtful; see the notes after them.", "first": {"name": "PtTe2", "formula": "PtTe2", "structure_type": "octahedra, like CdI₂", "edges_against_the_facing_vacuum_eV": {"r2SCAN": {"valence": -4.886, "conduction": -4.085}, "HSE06": {"valence": -4.987, "conduction": -3.945}, "HSE06_with_spin_orbit_shift": {"valence": -4.587, "conduction": -3.94}}, "edges_in_this_cell's_zone": ["Γ", "0.79 Å⁻¹ from Γ"], "gap_eV": 0.646, "least_direct_gap_eV": 1.376, "vacuum_rise_from_far_to_facing_side_eV": 0.0, "before_relaxing": {"symbols": ["Te", "Pt", "Te"], "cell": [[3.9182, 0.0, 0.0], [-1.9591, 3.393261, 0.0], [0.0, 0.0, 17.092035]], "positions": [[0.0, 2.262174, 7.0], [0.0, 0.0, 8.546017], [1.9591, 1.131087, 10.092035]]}, "relaxed": {"symbols": ["Te", "Pt", "Te"], "cell": [[3.96068, 0.0, 0.0], [-1.98034, 3.43005, 0.0], [0.0, 0.0, 16.809308]], "positions": [[-0.0, 2.2867, 7.0], [-0.0, 0.0, 8.404654], [1.98034, 1.14335, 9.809308]]}}, "second": {"name": "MoTeS", "formula": "MoTeS", "structure_type": "trigonal prisms, like MoS₂", "edges_against_the_facing_vacuum_eV": {"r2SCAN": {"valence": -6.036, "conduction": -4.918}, "HSE06": {"valence": -6.316, "conduction": -4.807}, "HSE06_with_spin_orbit_shift": {"valence": -6.302, "conduction": -4.812}}, "edges_in_this_cell's_zone": ["0.06 Å⁻¹ from Γ", "K"], "gap_eV": 1.49, "least_direct_gap_eV": 1.747, "vacuum_rise_from_far_to_facing_side_eV": 1.564, "before_relaxing": {"symbols": ["S", "Mo", "Te"], "cell": [[3.1571, 0.0, 0.0], [-1.57855, 2.734129, 0.0], [0.0, 0.0, 17.622371]], "positions": [[-0.0, 1.822753, 7.0], [0.0, 0.0, 8.576602], [-0.0, 1.822753, 10.622371]]}, "relaxed": {"symbols": ["S", "Mo", "Te"], "cell": [[3.353592, 0.0, 0.0], [-1.676796, 2.904296, 0.0], [0.0, 0.0, 17.358721]], "positions": [[-0.0, 1.936197, 7.0], [-0.0, 0.0, 8.468787], [-0.0, 1.936197, 10.358721]]}}, "alignment": "type II or III, which this method doesn't settle. In the free sheets the conduction edge of MoTeS is 0.23 eV below the valence edge of PtTe₂, and with the dipole it is 0.08 eV above", "barriers_from_first_into_second_eV": {"electron": -0.566, "hole": 1.409}, "stack": {"principal_strains": [[-0.0111, -0.0111], [0.0115, 0.0115]], "spacing_A": 3.505, "rigid_binding_meV_per_A2": 16.72, "rise_of_second_sheet_by_the_dipole_eV": 0.306, "before_relaxing": {"symbols": ["Te", "Pt", "Te", "Te", "Pt", "Te", "Te", "Pt", "Te", "S", "Mo", "Te", "S", "Mo", "Te", "S", "Mo", "Te", "S", "Mo", "Te"], "cell": [[6.784073, 0.0, 0.0], [-3.392037, 5.875179, 0.0], [0.0, 0.0, 23.660029]], "positions": [[2.261358, 3.916786, 7.0], [-0.0, 3.916786, 8.404654], [1.130679, 1.958393, 9.809308], [2.261358, 0.0, 7.0], [0.0, 0.0, 8.404654], [-2.261358, 3.916786, 9.809308], [-1.130679, 1.958393, 7.0], [3.392036, 1.958393, 8.404654], [4.522715, 0.0, 9.809308], [0.31, 2.128393, 13.301308], [-1.386018, 3.10759, 14.770095], [0.31, 2.128393, 16.660029], [3.702036, 2.128393, 13.301308], [2.006018, 3.10759, 14.770095], [3.702036, 2.128393, 16.660029], [-1.386019, 5.065983, 13.301308], [0.31, 0.17, 14.770095], [-1.386019, 5.065983, 16.660029], [2.006018, 5.065983, 13.301308], [3.702036, 0.17, 14.770095], [2.006018, 5.065983, 16.660029]]}, "relaxed": {"symbols": ["Te", "Pt", "Te", "Te", "Pt", "Te", "Te", "Pt", "Te", "S", "Mo", "Te", "S", "Mo", "Te", "S", "Mo", "Te", "S", "Mo", "Te"], "cell": [[6.784073, 0.0, 0.0], [-3.392037, 5.875179, 0.0], [0.0, 0.0, 23.690569]], "positions": [[2.260481, 3.917835, 7.00042], [-7.3e-05, 3.917342, 8.428782], [1.139139, 1.957391, 9.851083], [2.260858, -0.000933, 7.001042], [-4.5e-05, -0.000462, 8.429894], [-2.264598, 3.91236, 9.857663], [-1.129096, 1.958425, 7.0], [3.392209, 1.958398, 8.422853], [4.517923, 0.005598, 9.855513], [0.304342, 2.130212, 13.367168], [-1.386958, 3.108155, 14.816907], [0.309865, 2.128218, 16.690569], [3.701259, 2.126712, 13.353111], [2.005182, 3.106869, 14.816474], [3.701769, 2.128493, 16.68934], [-1.382526, 5.069229, 13.357635], [0.310285, 0.170423, 14.815852], [-1.386414, 5.066031, 16.68969], [2.00934, 5.062487, 13.361357], [3.703191, 0.169611, 14.81657], [2.006079, 5.065826, 16.690019]]}}, "notes_on_the_results": {"warnings": ["Whatever its alignment is said to be, the junction has next to no gap, by HSE06's or r²SCAN's edges or at the k-points of the strained stack. Electrons can then cross between the sheets, which the stack's coarse k-mesh counts badly, so the dipole, the barriers and the type of alignment are unreliable."]}, "run_times": ["r²SCAN+rVV10 relaxation of a free sheet in VASP, on 8×8 k-points (3 atoms): 242 s on 16 vCPUs (AMD EPYC).", "r²SCAN and HSE06 bands of a free sheet in VASP, on 12×12 k-points (3 atoms): 158 s on 16 vCPUs (Intel Xeon).", "r²SCAN bands of a free sheet with spin–orbit coupling in VASP, on 24×24 k-points (3 atoms): 163 s on 16 vCPUs (Intel Xeon).", "r²SCAN+rVV10 relaxation of a free sheet in VASP, on 10×10 k-points (3 atoms): 472 s on 16 vCPUs (Intel Xeon).", "r²SCAN and HSE06 bands of a free sheet in VASP, on 18×18 k-points (3 atoms): 262 s on 16 vCPUs (Intel Xeon).", "r²SCAN bands of a free sheet with spin–orbit coupling in VASP, on 36×36 k-points (3 atoms): 470 s on 16 vCPUs (Intel Xeon).", "r²SCAN+rVV10 search for the stack's spacing in VASP, on 3×3 k-points (21 atoms): 190 s on 16 vCPUs (Intel Xeon).", "r²SCAN+rVV10 relaxation of the stack in VASP, on 3×3 k-points (21 atoms): 407 s on 16 vCPUs (Intel Xeon).", "r²SCAN+rVV10 energy and dipole of the stack in VASP, on 3×3 k-points (21 atoms): 337 s on 16 vCPUs (Intel Xeon).", "r²SCAN+rVV10 energy and dipole of the stack's lower sheet in VASP, on 3×3 k-points (9 atoms): 129 s on 16 vCPUs (AMD EPYC).", "r²SCAN+rVV10 energy and dipole of the stack's upper sheet in VASP, on 3×3 k-points (12 atoms): 189 s on 16 vCPUs (AMD EPYC)."]}